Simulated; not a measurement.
{"formula": "Sr2Si5N8", "space_group": "Pmn2_1", "property": "the band gap in LAK, TASK, mTASK or HLE17, semilocal stand-ins for a hybrid", "method": {"name": "a meta-GGA made for gaps, starting from the crystal as relaxed in r²SCAN", "program": "VASP 6.6.1", "settings": {"functional": "TASK"}, "run_in": "TASK", "in_general": "Each meta-GGA is self-consistent on the ground state's structure and magnetic order, without spin–orbit coupling. Against measured gaps, our mean signed errors for s–p semiconductors and for insulators over 4.5 eV were: TASK +0.1 and −0.5 eV, mTASK +0.4 and +0.5, LAK −0.2 and −2.4, HLE17 −0.3 and −1.7, and r²SCAN −0.6 and −2.5. All were low for oxides with empty d shells, and TASK averaged −0.7 in oxides and fluorides. VASP gives the levels, and our own scripts find the band edges. Any check in GPAW calls Libxc through a wrapper of our own for LAK and HLE17, and makes some of its PAW files afresh."}, "values": {"band_gap_in_TASK_in_eV": 4.81, "excess_of_the_least_direct_gap_over_the_band_gap_in_TASK_in_eV": 0}, "structure": {"cell": {"a": 5.707, "b": 6.834, "c": 9.331}, "sites": [["Sr", "2a", 0, 0.117, 0], ["Sr", "2a", 0, 0.1285, 0.3682], ["Si", "2a", 0, 0.5801, 0.9071], ["Si", "2a", 0, 0.5982, 0.4663], ["Si", "2a", 0, 0.9453, 0.6907], ["Si", "4b", 0.2482, 0.6672, 0.1854], ["N", "2a", 0, 0.414, 0.5951], ["N", "2a", 0, 0.5746, 0.0965], ["N", "2a", 0, 0.8093, 0.8462], ["N", "2a", 0, 0.8255, 0.5299], ["N", "4b", 0.2473, 0.0872, 0.6964], ["N", "4b", 0.2494, 0.5559, 0.3573]], "relaxed_in": "r²SCAN", "starting_structure": "a calculated one from the Materials Project"}, "notes_on_the_results": {"notes": ["Band gap in TASK, by VASP, on the structure that r²SCAN gave: 4.81 eV, direct, at a point near k = (0, 0.13, 0). Here k is in the reciprocal axes of the conventional cell.", "Band gap in r²SCAN itself, by our DFT code in the ground state: 3.73 eV, indirect, from a point near k = (0, 0.2, 0) to the zone-boundary point k = (0, 0.5, 0)."]}, "run_times": {"this_calculation": ["VASP, TASK ground state and band-edge search (30 atoms, 36 k-points): 14 min on 16 vCPUs (Intel Xeon)."]}}